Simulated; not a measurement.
{"formula": "YMg5Rh6", "space_group": "Cmmm", "property": "surface energy and work function", "of": {"face": "(0 0 1)", "termination": "half a plane of YMg2, with 3 Rh at 1.64 Å beneath it as cut"}, "method": {"name": "r²SCAN on a slab", "program": "dft", "known_error": "In our r²SCAN tests, work functions were 0.2 eV too low on average and up to 0.7 (37 faces of 16 crystals), and five elements' mean surface energies within 21% of measurement; compounds' are untested."}, "notes": ["The surface stress is rough: in our test on one face of a metal, it went from 0.8 to 1.9 N/m with the mesh and the thickness.", "The cut leaves half of one plane on each side, and a face that ends in a whole plane can have very different values.", "The cut breaks 27.0 Mg–Rh (2.68 to 2.81 Å), 13.5 Y–Rh (2.77 to 2.79 Å), 10.1 Y–Mg (3.16 to 3.18 Å) and 6.8 Mg–Mg (3.16 Å) bonds per nm², for the two new faces together.", "The slab is bare and stoichiometric. A learned potential (PET-OMat) chose its cut and starting positions, from which r²SCAN relaxed it. A reconstruction may have been missed, and no other thickness was tried."], "structure": {"cell": {"a": 4.447, "b": 13.326, "c": 6.322}, "sites": [["Y", "2a", 0, 0, 0], ["Mg", "2d", 0, 0, 0.5], ["Mg", "4i", 0, 0.3294, 0], ["Mg", "4j", 0, 0.3334, 0.5], ["Rh", "4l", 0, 0.5, 0.2623], ["Rh", "8n", 0, 0.1698, 0.2569]], "relaxed_in": "r²SCAN", "starting_structure": "a calculated one from the Alexandria database", "slab": {"atoms": 48, "thickness_A": 12.6, "surface_cell": {"a": 4.45, "b": 13.33, "gamma": 90.0}}}, "values": {"surface_energy_J_per_m2": 1.97, "work_function_eV": 3.07, "tensile_surface_stress_averaged_over_directions_N_per_m": 1.8, "outer_atoms_move_out_from_slab_middle_A": {"Y": -0.1, "Mg": -0.22}}, "ground_state": {"method": "r²SCAN", "program": "dft", "energy_above_hull_meV_per_atom": 1, "magnetic_order": "none"}, "notes_on_the_results": {"notes": ["Another cut of this face gives 1.82 J/m², as the mean of its two sides."]}, "run_times": {"this_property": ["The learned potential PET-OMat, first guess at the structure, which DFT may not use (12 atoms): 11 s on 4 vCPUs (AMD EPYC).", "The learned potential PET-OMat, screening and relaxations of candidate slabs, 3 runs (at most 112 atoms): from 30 s (1 face) to 4.9 min (14 faces) on 16 vCPUs (AMD EPYC), summing to 6.3 min.", "r²SCAN relaxation in a fixed cell, 5 runs (cell with vacuum): from 28 s (24 atoms, 54 k-points, 4 steps) to 74 s (48 atoms, 27 k-points, 4 steps) on 16 vCPUs (Intel Xeon), summing to 4.3 min.", "r²SCAN single point, 9 runs: from 24 s (12 atoms, 1,144 k-points) to 2.9 min (48 atoms, 65 k-points, cell with vacuum) on 16 vCPUs (Intel Xeon), summing to 10 min.", "Together these used 5.6 vCPU-hours.", "These runs were for 5 cuts of its faces together."]}}